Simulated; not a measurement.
{"material": "amorphous Si₈₃Zn₁₇ oxide", "family": "silicate glasses and oxynitrides", "design": {"base": "Si", "second": "Zn", "second_percent": 17, "third": null, "third_percent": 0, "fourth": null, "fourth_percent": 0, "nitrogen": 0}, "nominal_atomic_percent": {"O": 64.66, "Si": 29.33, "Zn": 6.01}, "method": "One cell of this glass, which learned potentials quenched from the melt and DFT then relaxed. One cell's values scatter about the glass's. Springs kept the hot anions from pairing. So fast a quench leaves more disorder than a real glass has, and the composition may really crystallise or unmix. VASP then calculated the cells in r²SCAN+rVV10 at one k-point, without spin. A cell counts as relaxed if no force is over 0.15 eV/Å. A learned potential proposes how the ions follow a strain or a field, and directions in which it slides are pinned. That can leave one cell's modulus a fifth too high. The moduli are Voigt's averages, an upper bound. Neighbours are counted within 1.32 times the cation's usual distance to its three nearest anions, and their means are over the cations. The mean bond length averages each kind of bond's median. The formation energy is from the elements' crystals and molecules, whose runs had their own cutoff and k-meshes, with no correction. The electrons' responses are plain r²SCAN's. The spectrum is of independent electrons on a finer mesh, with the empty bands raised by HSE06's shift. Tauc's line is fitted where α is 30,000 to 200,000 per cm, and no gap is given where it ends well below the cells' lowest transitions. The index is at 633 nm, from ε∞ in a finite field, with that spectrum's dispersion.", "check_against_measurements": {"summary": "Against measurements on dense films and bulk glasses of oxides and oxynitrides, this method's mean error, and its root-mean-square error in a change, were: density 1% low and 5% (45 cases); Young's modulus 18% low and 21% (29 cases); index 1% high and 3% (34 cases); dielectric constant κ 3% low and 37% (76 cases); Tauc gap 13% low and 23% (31 cases, and 1 with no value). Over amorphous materials of all sorts, they were 1% high and 2% for 50 bond lengths, and 1% high and 13% for 53 coordination numbers. No formation energy or thermal conductivity was compared.", "properties": {"density": {"bar": "met", "least_change_taken_as_resolved": "12%"}, "Young's modulus": {"bar": "missed, with an error in a change of 21% (23% among films), against a bar of 11% and 64% for predicting no change", "least_change_taken_as_resolved": "26%"}, "refractive index": {"bar": "missed, with an error in a change of 4.1% among films, against a bar of 3.5% and 19% for predicting no change", "least_change_taken_as_resolved": "7%"}, "dielectric constant κ": {"bar": "missed, with an error in a change of 37% (45% among films), against a bar of 15% and 90% for predicting no change", "least_change_taken_as_resolved": "57%"}, "Tauc gap": {"bar": "missed, with an error in a change of 23%, against a bar of 9% and 39% for predicting no change", "least_change_taken_as_resolved": "26%"}, "mean bond length": {"bar": "missed, with an error in a change of 2.7% among films, against a bar of 2% and 22% for predicting no change", "least_change_taken_as_resolved": "4%"}, "mean coordination number": {"bar": "missed, with an error in a change of 13% (15% among films), against a bar of 10% and 69% for predicting no change", "least_change_taken_as_resolved": "17%"}}}, "atoms_in_the_cell": {"O": 64, "Si": 29, "Zn": 6}, "density_g_per_cm3": 2.468, "youngs_modulus_gpa": 62.057, "mean_coordination": 4.029, "mean_bond_length_angstrom": 1.689, "formation_energy_ev_per_atom": -2.772, "bulk_modulus_gpa": 30.549, "shear_modulus_gpa": 26.716, "failures": [], "structure_from_the_learned_potential": {"cubic_cell_side_angstrom": 11.507, "positions_angstrom": {"O": [[2.335, 3.825, 2.067], [6.662, 4.606, 6.881], [2.909, 11.252, 4.263], [6.839, 11.187, 1.456], [6.108, 1.365, 8.173], [4.37, 7.104, 5.311], [4.417, 1.61, 10.164], [2.429, 5.419, 5.197], [8.704, 10.352, 10.183], [1.471, 11.196, 2.112], [8.796, 6.958, 5.653], [8.892, 8.509, 3.379], [0.354, 5.092, 1.049], [10.24, 6.625, 7.875], [2.56, 7.31, 7.058], [9.364, 9.058, 0.877], [7.19, 2.052, 2.506], [11.084, 1.842, 7.368], [6.678, 11.302, 6.233], [4.912, 6.152, 8.014], [4.635, 7.138, 2.73], [8.268, 9.456, 5.67], [1.366, 1.786, 3.586], [4.04, 10.519, 2.014], [0.277, 11.04, 4.619], [0.66, 6.311, 3.229], [1.607, 3.16, 6.128], [10.28, 4.418, 3.125], [8.559, 2.703, 6.971], [2.595, 5.707, 9.061], [2.016, 8.055, 4.522], [2.056, 1.387, 7.931], [8.0, 11.443, 3.912], [6.715, 7.611, 4.341], [0.41, 8.437, 9.053], [11.397, 8.733, 2.711], [2.013, 10.353, 6.949], [9.579, 7.758, 10.125], [3.48, 3.137, 4.272], [11.267, 7.896, 5.813], [10.578, 5.208, 5.653], [0.115, 5.929, 9.911], [0.89, 3.73, 8.575], [3.044, 5.98, 0.837], [2.896, 11.376, 11.343], [4.865, 9.394, 4.194], [3.488, 10.969, 8.845], [6.263, 2.326, 5.73], [3.765, 8.192, 9.131], [10.283, 2.619, 5.026], [4.507, 8.253, 0.439], [4.056, 3.991, 6.751], [3.384, 1.511, 1.956], [1.914, 4.113, 10.9], [9.305, 0.332, 6.158], [7.084, 8.486, 11.076], [8.204, 4.125, 4.811], [9.952, 6.691, 1.838], [5.405, 10.663, 10.572], [2.291, 8.125, 1.972], [5.44, 3.776, 9.048], [4.185, 0.63, 6.562], [5.467, 0.381, 3.696], [6.98, 1.971, 10.492]], "Si": [[8.182, 8.125, 4.762], [5.726, 2.25, 9.456], [11.026, 5.594, 2.317], [5.256, 4.619, 7.65], [2.651, 2.566, 2.985], [9.848, 4.144, 4.662], [5.762, 1.045, 6.611], [8.688, 8.896, 10.885], [2.903, 0.105, 7.445], [1.017, 2.55, 7.501], [10.29, 6.725, 6.268], [3.634, 7.367, 1.454], [8.086, 11.029, 5.474], [1.383, 0.154, 3.708], [2.772, 6.963, 5.483], [9.825, 1.845, 6.374], [2.916, 3.921, 5.583], [7.425, 3.447, 6.057], [4.306, 10.776, 3.629], [1.307, 4.89, 9.603], [5.161, 7.804, 4.106], [3.473, 6.819, 8.342], [1.176, 7.836, 3.107], [4.068, 0.023, 10.241], [2.888, 0.036, 1.427], [6.891, 0.498, 2.877], [9.909, 8.284, 2.166], [1.932, 4.783, 0.856], [10.868, 7.252, 9.244]], "Zn": [[2.01, 9.117, 8.483], [5.365, 8.436, 10.169], [7.058, 2.168, 0.767], [0.508, 9.595, 5.775], [7.26, 11.38, 10.558], [5.834, 9.634, 0.933]]}}, "structure_relaxed_by_dft": {"cubic_cell_side_angstrom": 11.45, "positions_angstrom": {"O": [[2.242, 3.817, 2.014], [6.698, 4.561, 6.9], [2.848, 11.157, 4.321], [6.76, 11.21, 1.62], [6.087, 1.246, 8.257], [4.387, 6.985, 5.295], [4.306, 1.608, 10.134], [2.351, 5.434, 5.235], [8.655, 10.319, 9.915], [1.445, 11.137, 2.152], [8.97, 6.86, 5.234], [8.749, 8.689, 3.204], [0.321, 5.199, 1.021], [10.067, 6.648, 7.713], [2.621, 7.397, 7.025], [9.435, 9.115, 0.732], [7.076, 2.091, 2.638], [11.098, 1.738, 7.302], [6.679, 11.129, 6.372], [4.926, 6.142, 8.004], [4.542, 7.074, 2.733], [8.242, 9.288, 5.651], [1.366, 1.792, 3.604], [4.029, 10.479, 2.092], [0.22, 10.989, 4.646], [0.64, 6.347, 3.236], [1.655, 3.108, 6.096], [10.237, 4.426, 3.112], [8.582, 2.616, 6.974], [2.555, 5.646, 8.894], [2.096, 8.072, 4.453], [2.106, 1.406, 7.96], [7.944, 11.421, 4.05], [6.713, 7.51, 4.226], [0.334, 8.445, 8.88], [11.327, 8.764, 2.713], [1.97, 10.314, 6.93], [9.472, 7.725, 9.985], [3.472, 3.212, 4.199], [11.388, 7.759, 5.759], [10.608, 5.055, 5.665], [0.066, 5.944, 9.744], [0.808, 3.709, 8.5], [3.021, 5.991, 0.793], [2.877, 11.245, 11.342], [4.852, 9.304, 4.243], [3.425, 10.864, 8.842], [6.272, 2.247, 5.81], [3.718, 8.127, 9.182], [10.231, 2.494, 4.96], [4.532, 8.277, 0.484], [4.085, 4.004, 6.675], [3.37, 1.515, 1.951], [1.84, 4.144, 10.809], [9.301, 0.207, 6.244], [7.075, 8.527, 11.025], [8.197, 4.046, 4.824], [9.854, 6.748, 1.873], [5.402, 10.646, 10.493], [2.244, 8.141, 1.903], [5.38, 3.735, 8.996], [4.185, 0.582, 6.579], [5.396, 0.376, 3.887], [6.893, 1.915, 10.499]], "Si": [[8.178, 8.077, 4.579], [5.649, 2.237, 9.482], [10.941, 5.642, 2.32], [5.259, 4.61, 7.614], [2.623, 2.586, 2.952], [9.834, 4.046, 4.635], [5.761, 0.957, 6.66], [8.663, 8.922, 10.732], [2.879, 0.093, 7.439], [1.043, 2.518, 7.463], [10.325, 6.626, 6.119], [3.604, 7.376, 1.433], [8.066, 10.878, 5.561], [1.343, 0.16, 3.743], [2.771, 6.97, 5.463], [9.821, 1.736, 6.341], [2.914, 3.941, 5.542], [7.44, 3.379, 6.085], [4.264, 10.694, 3.713], [1.253, 4.888, 9.49], [5.145, 7.717, 4.085], [3.475, 6.8, 8.303], [1.176, 7.865, 3.087], [4.015, 0.009, 10.224], [2.871, 0.02, 1.478], [6.808, 0.55, 3.056], [9.858, 8.366, 2.085], [1.885, 4.816, 0.821], [10.743, 7.25, 9.077]], "Zn": [[2.008, 9.096, 8.514], [5.34, 8.426, 10.155], [6.966, 1.89, 0.862], [0.52, 9.53, 5.787], [7.187, 11.379, 9.924], [5.905, 9.677, 0.918]]}}, "run_times": ["melt and quench on the learned potential PET-MAD-S 1.6, 6 runs (99 atoms): 3,262 to 10,519 s each on 4 vCPUs (AMD EPYC, Intel Xeon).", "r²SCAN+rVV10 relaxation in VASP, 6 runs (99 atoms): 401 to 2,779 s each on 16 vCPUs (AMD EPYC, Intel Xeon).", "r²SCAN response to a field in VASP, 4 runs (99 atoms): 768 to 1,170 s each on 16 vCPUs (Intel Xeon).", "r²SCAN response to a field in VASP (again, by damped steps, as the Born charges had missed their sum rule), 2 runs (99 atoms): 854 to 1,179 s each on 16 vCPUs (AMD EPYC).", "r²SCAN+rVV10 force constants in VASP, 4 runs (99 atoms): 790 to 1,232 s each on 16 vCPUs (AMD EPYC, Intel Xeon).", "r²SCAN+rVV10 elastic constants in VASP, 6 runs (99 atoms): 1,498 to 4,752 s each on 16 vCPUs (AMD EPYC, Intel Xeon).", "HSE06 levels in VASP, 4 runs (99 atoms): 138 to 166 s each on 16 vCPUs (AMD EPYC, Intel Xeon).", "r²SCAN optical spectrum in VASP, 4 runs (99 atoms): 443 to 949 s each on 16 vCPUs (AMD EPYC, Intel Xeon)."]}